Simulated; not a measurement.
{"formula": "Nb5Ga", "space_group": "Cmmm", "property": "Bader charges", "method": {"name": "r²SCAN, with Bader's analysis of the density", "program": "our DFT code", "known_error": "In our tests on over 100 crystals, our DFT code's and VASP's mean charges of an element differed by 0.01 e in the median, and by about 0.3 e at most, in perchlorates, where our DFT code's match a calculation with all the electrons."}, "notes": ["Sites are numbered by element in the order of the structure's list, and are given only where an element's atoms differ by 0.05 e or more.", "A Bader charge is not an oxidation state: in a salt it's usually smaller, and in an alloy it also counts how the atoms share the space.", "Our own script averages the atoms' charges, and gives any maximum of the density on a bond between two like atoms of a non-metal or metalloid to those atoms.", "Electrons between the atoms, as in an electride, count as an atom's unless the density has a maximum there."], "values": {"mean_charges_e": {"Nb": 0.17, "Ga": -0.85}, "charges_of_unlike_sites_e": {"Nb1": 0.32, "Nb2": 0.2, "Nb3": 0.06}, "mean_basin_volumes_Å3": {"Nb": 17.4, "Ga": 18.1}}, "structure": {"cell": {"a": 4.469, "b": 13.619, "c": 3.446}, "sites": [["Nb", "2a", 0, 0, 0], ["Nb", "4i", 0, 0.3315, 0], ["Nb", "4j", 0, 0.1601, 0.5], ["Ga", "2c", 0.5, 0, 0.5]], "relaxed_in": "r²SCAN", "starting_structure": "a calculated one from the Alexandria database"}, "ground_state": {"method": "r²SCAN", "program": "our DFT code", "energy_above_hull_meV_per_atom": 38, "magnetic_order": "none"}, "run_times": {"this_property": ["Our DFT code, r²SCAN single point with Bader charges (6 atoms, 864 k-points): 27 s on 4 vCPUs (AMD EPYC)."]}}